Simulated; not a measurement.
{"formula": "HfN", "space_group": "Fm-3m", "property": "sound speeds, the Debye temperature, and rough estimates of the thermal conductivity", "method": {"name": "Christoffel's equation for sound, starting from the crystal as relaxed in RPBE", "program": "dft", "run_in": "RPBE", "by_quantity": ["Debye temperature, longitudinal speed of sound, transverse speed of sound: RPBE, from the elastic constants"], "in_general": "The elastic constants, from strained cells in the ground state's own method, give the speeds and the Debye temperature. Cahill's model gives the conductivity of a glass, and Slack's formula a rough one for the crystal, with no scattering calculated and the anharmonicity guessed from Poisson's ratio. In our test on 51 measured crystals, with r²SCAN's elastic constants, Slack's was typically off by a factor of 2.6, either way. The ground state's own program gives the stresses. Our own scripts fit the elastic constants to them, and apply the published formulas."}, "values": {"longitudinal_sound_speed_of_a_polycrystal_in_km/s": 5.77, "shear_sound_speed_of_a_polycrystal_in_km/s": 3.29, "Debye_mean_of_the_sound_speeds_in_km/s": 3.62, "highest_sound_speed_in_any_direction_in_km/s": 6.34, "lowest_sound_speed_in_any_direction_in_km/s": 2.88, "acoustic_impedance_of_a_polycrystal_in_MRayl": 77.0, "Debye_temperature_from_the_elastic_constants_in_K": 471, "least_lattice_thermal_conductivity_at_300_K_by_Cahill's_model_in_W/(m_K)": 1.13, "lattice_thermal_conductivity_at_300_K_by_Slack's_formula_in_W/(m_K)": null}, "structure": {"cell": {"a": 4.574}, "sites": [["Hf", "4a", 0, 0, 0], ["N", "4b", 0.5, 0.5, 0.5]], "relaxed_in": "RPBE", "starting_structure": "a measured one from the Crystallography Open Database"}, "notes_on_the_results": {"notes": ["Sound, from the elastic constants by the DFT code's RPBE: in a polycrystal 5.77 km/s lengthwise and 3.29 in shear, from a bulk modulus of 251 GPa, a shear modulus of 145 GPa and a density of 13.36 g/cm³. Its acoustic impedance is 77.0 MRayl.", "The three waves' speeds in km/s are 6.34, 2.88 and 2.88 along a. Over all directions they range from 2.88 to 6.34.", "Debye temperature: 471 K, from a mean speed of 3.62 km/s, which is over the single crystal's directions and weights the slowest waves most.", "Cahill's model gives 1.13 W/(m K) at 300 K for the conductivity that its lattice would have as a glass, which is roughly the least that it could have.", "In RPBE it is a metal, whose electrons carry and scatter heat, so Slack's estimate is left out."]}, "run_times": {"this_calculation": ["RPBE relaxation in a fixed cell for the elastic constants, 2 runs (2 atoms, 25×25×25 k-mesh, 1 step): 4 to 5 s each on 16 vCPUs (Intel Xeon)."]}}